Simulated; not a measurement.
{"formula": "Sc2SiAs", "space_group": "Cmcm", "property": "electric field gradients and quadrupole couplings", "method": {"name": "r²SCAN", "program": "dft", "known_error": "In our tests on 74 crystals, 83 quadrupole couplings of various elements lay typically 10% from the measured ones, and within 25% four times in five, though small ones can be far off."}, "notes": ["The gradients are for atoms at rest. Vzz is the tensor's principal value of largest size. A coupling is the size of eQVzz/h, for the isotope's tabulated quadrupole moment Q (Stone, IAEA, INDC(NDS)-0833, 2021). A site's number counts its element's sites in the structure's order."], "caution": "Some of these results are doubtful; see the notes after them.", "structure": {"cell": {"a": 3.968, "b": 20.922, "c": 3.746}, "sites": [["Sc", "4c", 0, 0.063, 0.25], ["Sc", "4c", 0, 0.3166, 0.25], ["Si", "4c", 0, 0.461, 0.25], ["As", "4c", 0, 0.1875, 0.25]], "relaxed_in": "r²SCAN", "starting_structure": "a calculated one from the Alexandria database"}, "values": {"sites": {"Sc1": {"Vzz_1e21_V_per_m2": -1.61, "asymmetry": 0.06, "isotope": "45Sc", "quadrupole_coupling_size_MHz": 8.54, "highest_NQR_line_MHz": 1.83}, "Sc2": {"Vzz_1e21_V_per_m2": 1.01, "asymmetry": 0.06, "isotope": "45Sc", "quadrupole_coupling_size_MHz": 5.38, "highest_NQR_line_MHz": 1.15}, "Si": {"Vzz_1e21_V_per_m2": -3.2, "asymmetry": 0.18}, "As": {"Vzz_1e21_V_per_m2": -3.14, "asymmetry": 0.09, "Vzz_axis": "along b (towards a neighbouring Sc)", "isotope": "75As", "quadrupole_coupling_size_MHz": 23.6, "highest_NQR_line_MHz": 11.8}}}, "ground_state": {"method": "r²SCAN", "program": "dft", "energy_above_hull_meV_per_atom": 31, "magnetic_order": "none"}, "notes_on_the_results": {"notes": ["By Löwdin's projections, As's p orbital along the axis of Vzz holds 1.39 electrons, and the two across it 1.38 each on average. These counts move charge from anions to cations, so they compare only between sites with like neighbours, and to about 0.03 electron. In our tests an imbalance of under 0.2 electron followed the gradient poorly.", "At Sc1, Sc2 and Si, a coarser mesh of k-points may change the gradient by up to a quarter, or by 0.04 × 10²¹ V/m² where it is small."]}, "run_times": {"this_property": ["r²SCAN single point with electric field gradients, 2 runs (8 atoms): 15 s (1,152 k-points) and 18 s (2,700 k-points) on 16 vCPUs (AMD EPYC).", "r²SCAN single point (8 atoms, 640 k-points): 50 s on 4 vCPUs (Intel Xeon).", "Together these used 12 vCPU-minutes."]}}